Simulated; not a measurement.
{"formula": "IrV3O9", "space_group": "C2/c", "property": "point defect", "of": {"defect": "O vacancy", "site": ["O", "8f", 0.1026, 0.3922, 0.9095]}, "method": {"name": "DD-RSH-CAM supercell at one k-point, with the atoms held where r²SCAN left them after a search in PBEsol, and corrected for its size", "program": "VASP 6.6.1, with our DFT code for the band gap and the permittivities, and pydefect 0.10.1 for the correction", "known_error": "Seven anion vacancies' levels were 0.2 eV from measured ones on average."}, "notes": ["Charges from +2 to 0 were calculated, in a supercell of 78 atoms whose images lie 10.1 Å apart. There, at one mean-value k-point, away from Γ, VASP relaxed eight defect structures with PBEsol, and then, with r²SCAN, the best at each charge that the defect held. A relaxation stops, often at its first step in the second functional, once it is predicted to gain under 4 meV more in the first or 8 meV in the second, and that gain is counted. One that runs out of steps may have up to 50 meV left. The size correction (after Kumagai and Oba) uses a static permittivity of 10.7 to 13.1 by axis. Of three sites it is on the one that is lowest at a charge of +2, by 1.21 and 1.22 eV in PBEsol. Its other charges were started only there, and on another site its levels may differ. Of the five sites that O has, only three were calculated."], "caution": "Some of these results are doubtful; see the notes after them.", "structure": {"cell": {"a": 14.072, "b": 6.981, "c": 10.053, "beta": 126}, "sites": [["Ir", "4c", 0.25, 0.25, 0], ["V", "4e", 0, 0.4746, 0.25], ["V", "8f", 0.1221, 0.1002, 0.1814], ["O", "4a", 0, 0, 0], ["O", "8f", 0.0732, 0.327, 0.1953], ["O", "8f", 0.1026, 0.3922, 0.9095], ["O", "8f", 0.1619, 0.0392, 0.8418], ["O", "8f", 0.2314, 0.1254, 0.1613]], "relaxed_in": "r²SCAN", "starting_structure": "a calculated one from the Alexandria database"}, "values": {"host_band_gap_eV": 2.48, "stable_charges": [0], "further_charges_may_be_stable": true, "transition_levels": []}, "ground_state": {"method": "r²SCAN", "program": "our DFT code", "energy_above_hull_meV_per_atom": 4, "magnetic_order": "none"}, "notes_on_the_results": {"notes": ["VASP then ran DD-RSH-CAM on one of the defect's structures and on the perfect cell, with the atoms held. Those are the states that were stable in r²SCAN or might become so, and the hybrid hasn't tested any other charge. The valence-band top is the perfect cell's highest level, moved by r²SCAN's step from its k-point to the true top, and the gap of 2.5 eV is DD-RSH-CAM's by our DFT code. These values leave out spin–orbit coupling, which narrows the ground state's gap by 0.07 eV. DD-RSH-CAM's share of exact exchange falls from 100% at short range to 13% at long range, which is the inverse of the crystal's electronic permittivity, and is half way between at 0.4 Å. Where a band edge is made of d levels whose shell isn't full, DD-RSH-CAM's gap can be far too wide: by 1 to 3 eV in the monoxides from MnO to NiO (Liu et al., 2020, J. Phys.: Condens. Matter 32, 015502). In our tests it is 0.7 eV too wide in TiO₂, whose shell is empty, and in LiCoO₂, whose cobalt has no moment, it is 6.5 eV where HSE06 gives 4.2.", "The defect is neutral at every Fermi level, with no level found in the gap. No positive state was found to be stable in the gap. No negative state was found to be stable in the gap.", "Counting from the valence-band top, the study from r²SCAN's energies, in HSE06's gap of 1.7 eV, has no level in the gap.", "At a charge of 0, its nearest V (at first 1.67 Å away) moves about 0.35 Å inwards, and its nearest Ir (at first 1.97 Å away) moves about 0.5 Å inwards.", "At a charge of 0, DD-RSH-CAM leaves a force of 2.2 eV/Å, net of any in the perfect cell, on an atom, so that state might gain up to some tenths of an eV by relaxing.", "No run was made at a negative charge, since the search stops where PBEsol shows no level of the defect's own for more electrons, so such a state isn't ruled out.", "The study in r²SCAN has these doubts, which the hybrid hasn't tested. At a charge of +2, the V that has lost its O may regain a fourth bond by sharing an anion from nearby. Two thirds of such vacancies relaxed to that form in our runs, but no starting structure had it, and this one may have missed it. Of eight that missed it and were repeated in a larger supercell, two reached it there, in zircon-type YVO₄ and ScVO₄, and their energies fell by 1.7 and 1.0 eV. So here the energy at +2 may be too high, and a level too low or missing.", "The remaining notes are on the crystal's structure and ground state.", "In our tests on compounds of Rh, Ir, Pd, Pt or Au with oxygen or a halogen, so narrow a gap in r²SCAN was typically 45 to 65% narrower than HSE06's, which may itself be too wide."]}, "run_times": {"this_property": ["Our DFT code, r²SCAN DFPT permittivity and Born charges with their ground state (26 atoms, 60 k-points, further k-points of its own for the field's response): 6 s on one H100 GPU.", "Our DFT code, RPA@r²SCAN dielectric matrix at one q-point with its ground state (26 atoms, 3 k-points, 1,667 empty bands, 150 eV screening cutoff): 1.7 min on 16 vCPUs (Intel Xeon).", "Our DFT code, DD-RSH-CAM single point (26 atoms, 45 k-points): 5.9 min on 16 vCPUs (Intel Xeon).", "Our DFT code, DD-RSH-CAM's screened stand-in single point with band energies (26 atoms, 45 k-points, bands at 3 k-points): 8.1 min on 16 vCPUs (Intel Xeon).", "Our DFT code, r²SCAN single point (26 atoms, 30 k-points): 15 s on 4 vCPUs (Intel Xeon).", "Our DFT code, HSE06 single point with band energies (26 atoms, 45 k-points, bands at 3 k-points): 7.9 min on 16 vCPUs (Intel Xeon).", "Our DFT code, r²SCAN single point with band energies (26 atoms, 60 k-points, bands at 4 k-points): 13 s on 16 vCPUs (Intel Xeon).", "Our DFT code, r²SCAN DFPT Γ-point phonons, permittivity and Born charges with their ground state (26 atoms, 60 k-points, further k-points of its own for the field's response): 5.2 min on 16 vCPUs (Intel Xeon).", "pydefect, finite-size charge corrections, 5 runs: 2 s each on 4 vCPUs, summing to 10 s.", "Its runs, timed or not, include those on the perfect crystal, and the semilocal search for the defect's structures."]}}